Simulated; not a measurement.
{"formula": "KO2", "space_group": "Immm", "property": "magnetic ordering temperature, exchange couplings and magnons", "method": {"name": "r²SCAN linear response, with a classical Monte Carlo", "program": "The DFT code and UppASD 6.0.2", "known_error": "Our tests had too few crystals with such spins to give its error."}, "notes": ["These values belong to the calculated collinear order, which may well not be the real one, and another order would have others.", "The spins are turned slightly, with all the electrons free to relax, and the energy is mapped on E = −Σ J e·e over pairs of unit vectors, so a positive J favours parallel spins.", "The response is on a k-mesh of 1,008 points, with 72 empty bands and a smearing of 0.1 eV.", "The Curie–Weiss temperature is much rougher than an ordering temperature, and can have the wrong sign where couplings compete.", "The remaining notes are on the crystal's structure and ground state.", "Where the moments lie on non-metals, the gap in r²SCAN can be far narrower than a hybrid functional's.", "r²SCAN can choose the wrong magnetic order, or give one to a crystal that really has none."], "caution": "Some of these results are doubtful; see the notes after them.", "values": {"curie_temperature_K": null}, "structure": {"cell": {"a": 3.688, "b": 4.07, "c": 6.714}, "sites": [["K", "2a", 0, 0, 0], ["O", "4i", 0, 0, 0.4007]], "relaxed_in": "r²SCAN", "starting_structure": "a measured one from the Crystallography Open Database"}, "ground_state": {"method": "r²SCAN", "program": "dft", "energy_above_hull_meV_per_atom": 0, "magnetic_order": "ferromagnetic", "kind_of_order_is_decided_in_this_method": false}, "notes_on_the_results": {"notes": ["None of the figures below is given as a value, since its spins lie on molecules or small clusters, whose atoms turn together, and the model takes each atom for a spin of its own.", "Since this calculation closes the gap, none of the figures below is given as a value.", "In this calculation it is a metal, although the ground state has a gap, so what follows are a metal's couplings and may be far from the insulator's. Its spins are O 0.50 μB, with what they induce around them.", "The chief couplings in meV, each with the first atom's number of such neighbours: O–O +229.5 (1 at 1.33 Å), +4.6 (4 at 3.41 Å), +1.6 (2 at 3.69 Å), +0.9 (2 at 3.92 Å), +0.41 (2 at 4.07 Å), +2.1 (8 at 4.34 Å).", "All of one atom's couplings add up to: O +272 meV. The model fades them out between 7 and 14 Å, and each sum is of the faded ones, though the chief couplings are given whole.", "In the model this order is stable against every small turn, so no spiral, canting or other order lies lower.", "In a classical Monte Carlo (UppASD) it orders at 240 K, against 1050 K in mean field. Moments this small change their size as they turn, which the model leaves out, so the temperatures may be wrong by a factor of two or more. The Curie–Weiss temperature is +1050 K.", "Magnons, by UppASD's linear spin-wave theory without anisotropy: their band is 2020 meV wide, and the stiffness D of ħω = Dq² is 475 meV Å², the geometric mean of three principal values that run from 340 to 710. That is an exchange stiffness A of 3.8 pJ/m. The higher magnons would be broadened by the electrons' spin flips.", "The remaining notes are on the crystal's structure and ground state.", "Its volume ends 8% smaller than in the measured structure from which it began, which is beyond the usual error.", "The crystal's relaxation began in space group I4/mmm with 3 atoms in the primitive cell, and didn't keep that symmetry.", "The magnetic order is undecided, since the lowest states are too close to rank with confidence."]}, "run_times": {"this_property": ["r²SCAN single point (6 atoms, 192 k-points, spin-polarised, light settings): 12 s on 4 vCPUs (AMD EPYC).", "r²SCAN single point with exchange couplings (6 atoms, 1,008 k-points, spin-polarised): 13 min on 16 vCPUs (AMD EPYC).", "UppASD, classical Heisenberg Monte Carlo temperature scan with the model's ground state and spin waves (4 spins and 900 couplings per cell, supercells of some thousands of spins): 31 s on 16 vCPUs (AMD EPYC).", "Together these used 3.6 vCPU-hours."]}}